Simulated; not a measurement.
{"formula": "C12H10CuN12", "space_group": "P-1", "property": "relaxed structure and formation energy", "method": {"name": "r²SCAN+rVV10", "program": "dft", "known_error": "On molecular and organic crystals with hydrogen in our tests, none with a Hubbard U, it put 14 formation energies 0.1 eV per atom below their measured enthalpies, and made volumes 5% too small, on average. Its competing phases and elements may have used any of our builds. Put on one zero, their energies agreed within 0.13 meV per atom in nine of ten, but about one magnetic run in fifty ended in another state."}, "notes": ["The hull is built from a list of measured and predicted phases of these elements, in the same method. Most of those were relaxed by a learned potential and then loosely by DFT, which in a few left the potential's cell as it was.", "In our tests the cohesive energies of 22 transition metals missed by 0.4 eV per atom on average, and a compound carries its elements' errors in proportion.", "The formation energy leaves out zero-point energy, which matters with so much hydrogen, and in our tests those of compounds rich in N–H bonds lay 0.06 to 0.19 eV per atom below their measured enthalpies.", "The cohesive energy is relative to free atoms, and not to free molecules.", "An organic compound can lie far above the hull and still keep, since its bonds change only over high barriers.", "The groups are judged by their atoms' distances, and leave out bonds to metals.", "A label such as C1 counts that element's sites, in the structure's order.", "The formation energy is relative to fcc Cu, graphite, N₂ molecules and H₂ molecules.", "Our list of phases has no other structure of this formula, so none was compared.", "Without a U, the gap in r²SCAN+rVV10 of a compound with moments on an open d shell can be several times too narrow.", "r²SCAN+rVV10 can choose the wrong magnetic order, or give one to a crystal that really has none."], "caution": "Some of these results are doubtful; see the notes after them.", "structure": {"cell": {"a": 6.25, "b": 7.043, "c": 9.185, "alpha": 101.67, "beta": 99.71, "gamma": 109.91}, "sites": [["Cu", "1a", 0, 0, 0], ["C", "2i", 0.1174, 0.1443, 0.3372], ["C", "2i", 0.1407, 0.6226, 0.8964], ["C", "2i", 0.2559, 0.2128, 0.4843], ["C", "2i", 0.2692, 0.3508, 0.8743], ["C", "2i", 0.431, 0.129, 0.2441], ["C", "2i", 0.4944, 0.2398, 0.5045], ["N", "2i", 0.1055, 0.7705, 0.9498], ["N", "2i", 0.1621, 0.4591, 0.8198], ["N", "2i", 0.2031, 0.0992, 0.2148], ["N", "2i", 0.3553, 0.2347, 0.9047], ["N", "2i", 0.3566, 0.6912, 0.3556], ["N", "2i", 0.4199, 0.8013, 0.6186], ["H", "2i", 0.0662, 0.8762, 0.686], ["H", "2i", 0.1852, 0.2497, 0.5808], ["H", "2i", 0.1897, 0.6821, 0.3453], ["H", "2i", 0.4202, 0.6912, 0.2613], ["H", "2i", 0.4968, 0.0892, 0.1451]], "relaxed_in": "r²SCAN+rVV10", "before_relaxation": {"source": "a measured one from the Crystallography Open Database", "space_group": "P-1", "cell": {"a": 6.26, "b": 7.248, "c": 9.451, "alpha": 105.29, "beta": 100.19, "gamma": 106.27}, "sites": [["Cu", "1a", 0, 0, 0], ["C", "2i", 0.1167, 0.1459, 0.3357], ["C", "2i", 0.145, 0.6232, 0.8919], ["C", "2i", 0.2531, 0.2164, 0.48], ["C", "2i", 0.2536, 0.3459, 0.8825], ["C", "2i", 0.4237, 0.1221, 0.2447], ["C", "2i", 0.4868, 0.2404, 0.501], ["N", "2i", 0.1207, 0.7755, 0.9411], ["N", "2i", 0.1551, 0.4496, 0.8175], ["N", "2i", 0.1993, 0.0958, 0.2137], ["N", "2i", 0.3296, 0.236, 0.9227], ["N", "2i", 0.3662, 0.6898, 0.3605], ["N", "2i", 0.4283, 0.8073, 0.6191], ["H", "2i", 0.0389, 0.8686, 0.6801], ["H", "2i", 0.193, 0.248, 0.5629], ["H", "2i", 0.223, 0.6768, 0.3508], ["H", "2i", 0.4146, 0.6577, 0.2809], ["H", "2i", 0.4824, 0.087, 0.1616]]}}, "values": {"formation_energy_eV_per_atom": 0.066, "energy_above_hull_meV_per_atom": 233, "cohesive_energy_eV_per_atom": 5.01, "band_gap_eV": 1.86, "gap_is_direct": false, "least_direct_gap_eV": 1.93, "density_g_per_cm3": 1.78, "volume_Å3_per_atom": 10.28, "magnetic_order": "ferromagnetic", "kind_of_order_is_decided_in_this_method": false, "net_moment_μB_per_formula_unit": 1.0, "covalent_groups_of_non_metals_per_formula_unit": {"C4H5N3": 2, "C2N3": 2}, "dimensions_of_bonding": 0, "is_polar": false, "nearest_neighbours_Å": {"N–H": 1.01, "C–H": 1.08, "C–N": 1.17, "Cu–N": 1.95}, "neighbours": {"Cu": "6 N (2 at 1.95, 2 at 2.00 and 2 at 2.68 Å) [CuN₄ square]", "C1": "1 H at 1.08 Å, 1 N at 1.35 Å and 1 C at 1.37 Å (N–C–C 122°)", "C2 and C4": "2 N at 1.17 to 1.29 Å (171 to 172° apart)", "C3": "1 H at 1.08 Å and 2 C at 1.37 and 1.41 Å (C–C–C 118°)", "C5": "1 H at 1.08 Å and 2 N at 1.32 and 1.34 Å (N–C–N 126°)", "C6": "2 N at 1.34 and 1.35 Å and 1 C at 1.41 Å", "N1": "1 C at 1.17 Å and 1 Cu at 1.95 Å (C–N–Cu 169°)", "N2 and N6": "2 C at 1.28 to 1.35 Å (117 to 127° apart)", "N3": "2 C at 1.34 and 1.35 Å (117° apart) and 1 Cu at 2.00 Å", "N4": "1 C at 1.17 Å and 1 Cu at 2.68 Å (C–N–Cu 96°)", "N5": "2 H at 1.01 Å (118° apart) and 1 C at 1.34 Å", "H1, H2 and H5": "1 C at 1.08 Å", "H3": "1 N at 1.01 Å, facing 1 N at 2.21 Å (N–H···N 142°)", "H4": "1 N at 1.01 Å, facing 1 N at 2.26 Å (N–H···N 165°)"}, "shortest_distances_of_other_pairs_Å": {"Cu–C": 2.93}, "lowest_mixture_of_other_formulas": [{"formula": "C3H6N6", "space_group": "P2_1/c", "share_of_atoms": 0.714, "formation_energy_eV_per_atom": -0.23}, {"formula": "C", "share_of_atoms": 0.2}, {"formula": "N2", "space_group": "P4_2/mnm", "share_of_atoms": 0.057, "formation_energy_eV_per_atom": -0.047, "structure_is_from": "the Materials Project"}, {"formula": "Cu", "share_of_atoms": 0.029}], "energy_above_that_mixture_meV_per_atom": 233}, "measured": ["Measured at an unlisted temperature: a = 6.260 Å, b = 7.248 Å, c = 9.451 Å, α = 105.29°, β = 100.19° and γ = 106.27° (Acta Crystallographica E, 2005; COD 2205860). The relaxed volume is 5.9% smaller. In the measured cell, the relaxed fractional coordinates put every atom but H within 0.26 Å of its measured place, and every H within 0.34 Å. A measured place of H is often rough, above all where it was found with X-rays, which hardly see H and put it too near the atom that it is bonded to.", "Measured: volume 10.92 Å³/atom (293 K, diffraction)."], "notes_on_the_results": {"notes": ["DFT reaches this structure both by itself and after a learned potential has taken the relaxation's first steps. No distortion of lower symmetry was looked for, except any that an order of spins or orbitals brings, so the crystal may be unstable against one.", "Another state ties with parallel spins, which are shown by convention.", "The lowest orders that were compared lie within 1 meV per magnetic atom of each other, so in this method the crystal would order only below about 10 K, if at all, unless other pairs of spins couple more strongly.", "Its volume ends 6% smaller than in the measured structure from which it began. The calculation leaves out thermal and zero-point expansion.", "The strongest bonds, judged by their lengths, form separate CuC₁₂N₁₂H₁₀ groups, and the shortest contact between those is N–H at 2.21 Å. Between atoms other than H it is Cu–N at 2.68 Å.", "The magnetic order is undecided, since the lowest states are too close to rank with confidence.", "The gap depends on the order: in r²SCAN+rVV10 and on the same k-points, another state, with opposed spins and no net moment, has a gap that is 0.06 eV wider.", "The band gap runs from the top of the valence bands at the zone-boundary point k = (0.5, 0, −0.5) in the majority spin to the bottom of the conduction bands at the zone-boundary point k = (0, 0, 0.5) in the other. The least direct gap within one spin lies at the zone-boundary point k = (0, 0, 0.5). Here k is in the reciprocal axes of the conventional cell."]}, "run_times": {"relaxation_and_ground_state": ["The learned potential PET-MAD, first guess at the structure, which DFT may not use (35 atoms): 39 s on 4 vCPUs (AMD EPYC).", "r²SCAN+rVV10 single point, 17 runs: from 6 s (35 atoms, 18 k-points, light settings) to 16 s (70 atoms, 12 k-points, spin-polarised, light settings) on 16 vCPUs (AMD EPYC), summing to 3.0 min.", "r²SCAN+rVV10 relaxation, 7 runs (spin-polarised): from 11 s (35 atoms, 18 k-points, 2 steps) to 43 s (35 atoms, 36 k-points, 14 steps) on 16 vCPUs (AMD EPYC), summing to 3.1 min.", "r²SCAN+rVV10 single point with band energies, 3 runs (35 atoms, 120 k-points, spin-polarised): from 27 s (bands at 15 k-points) to 52 s (bands at 117 k-points) on 16 vCPUs (AMD EPYC), summing to 1.8 min.", "Together these used 2.2 vCPU-hours."]}}